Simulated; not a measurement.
{"formula": "Cr2B", "space_group": "Fddd", "property": "core-level shift in X-ray photoemission", "of": {"line": "B 1s", "reference": "ZrB₂, in space group 191"}, "method": {"name": "r²SCAN without spin–orbit coupling, with a core electron lifted to the Fermi level on one atom in a supercell of 96 atoms, and the valence electrons relaxed (ΔSCF). Our own script subtracts the reference crystal's result", "program": "VASP 6.6.1", "known_error": "Our only tests on magnets were ten lines of Fe, Co, Ni, NiO, Co₃Sn₂S₂, CuBi₂O₄ and VN (to which r²SCAN gives moments), of which divalent Cu's lay 1.5 eV below the measured one, and the others from 0.7 below to 0.4 above, while in ionic oxides without moments most lines were about 1 eV too high."}, "notes": ["The spins were started in the crystal's antiferromagnetic order. The reference, ZrB₂, is calculated with no moments allowed, so any shift includes what the moments themselves do.", "A positive shift is a higher binding energy than the reference's. The initial-state part is from the level's depth in the ground state, and the screening part is positive where the hole is screened less well than in the reference. Satellites, vibrations and surfaces are left out.", "The level's depth is from the crystal's own cell, and the screening part from two runs of the supercell with the same settings, with the hole and without. There the hole's atom is a species of its own, and the others may have softer PAW files.", "The reference was calculated at its measured structure.", "The remaining notes are on the crystal's structure and ground state.", "r²SCAN puts the magnetic metals Cr, Fe and Co too low in energy beside many of their compounds, so one that has been made can seem unstable, most of all where that element is among its competing phases.", "r²SCAN can give a metal moments that are too large, or that the real one lacks, and can choose the wrong order."], "caution": "The crystal's structure or ground state is in some doubt; see the notes after the results.", "structure": {"origin_choice": 2, "cell": {"a": 4.228, "b": 7.338, "c": 14.582}, "sites": [["Cr", "16f", 0.125, 0.2908, 0.125], ["Cr", "16g", 0.125, 0.125, 0.5412], ["B", "16g", 0.125, 0.125, 0.2505]], "relaxed_in": "r²SCAN", "starting_structure": "a calculated one from the Materials Project"}, "values": {"binding_energy_from_the_fermi_level_eV": 187.4, "binding_energy_shift_eV": -0.5, "initial_state_part_eV": -0.28, "screening_part_eV": -0.22, "counted_from": "the Fermi level", "reference_counted_from": "the Fermi level"}, "ground_state": {"method": "r²SCAN", "program": "our DFT code", "energy_above_hull_meV_per_atom": 58, "magnetic_order": "antiferromagnetic"}, "notes_on_the_results": {"notes": ["The remaining notes are on the crystal's structure and ground state.", "In its magnetic order, a distortion shifts atoms by up to 0.02 Å, which is averaged out in the structure that is given."]}, "run_times": {"this_property": ["VASP, r²SCAN ground state with its core levels, 2 runs: 29 s (3 atoms, 8,379 k-points) and 59 min (12 atoms, 768 k-points, spin-polarised) on 16 vCPUs (AMD EPYC).", "VASP, r²SCAN ΔSCF core-level binding energy from a ground state and a core-hole run, 2 runs: 12 min (81 atoms, 48 k-points) and 5.5 h (96 atoms, 45 k-points, spin-polarised) on 16 vCPUs.", "Together these used 108 vCPU-hours.", "Its runs, timed or not, include those on its reference."]}}